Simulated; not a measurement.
{"formula": "Tl3La2PuTe6", "space_group": "C2/m", "property": "refractive index and optical absorption", "method": {"name": "r²SCAN+rVV10 by independent particles, moved to HSE06's gap, without excitons, local fields, phonons or spin–orbit coupling", "program": "dft", "known_error": "We have no test on magnets, and in our tests on 54 other crystals with direct gaps over 1.2 eV, it missed the refractive index measured below the gap by 3% on average."}, "notes": ["Spin–orbit coupling, which is left out, splits a partly filled f shell, and may change the gap and this spectrum markedly.", "The onsets share the error of HSE06's gap. We have no test on such magnets, and in our tests on four magnetic dioxides of actinides HSE06 missed the measured gap by 0.3 eV on average.", "The remaining notes are on the crystal's structure and ground state.", "A partly filled 5f shell has several states in r²SCAN, and a calculation can end in one that is up to 0.1 eV per atom above the lowest, with another gap and another ranking of the magnetic orders.", "With moments on an open 5f shell, the gap in r²SCAN+rVV10 was typically one to two thirds of HSE06's in our tests, both without spin–orbit coupling, which may narrow them.", "r²SCAN+rVV10 can choose the wrong magnetic order, or give one to a crystal that really has none."], "caution": "Some of these results are doubtful; see the notes after them.", "structure": {"cell": {"a": 7.946, "b": 13.83, "c": 8.455, "beta": 108.41}, "sites": [["Tl", "2a", 0, 0, 0], ["Tl", "4g", 0, 0.332, 0], ["La", "4h", 0, 0.1663, 0.5], ["Pu", "2d", 0, 0.5, 0.5], ["Te", "4i", 0.2485, 0, 0.725], ["Te", "8j", 0.2373, 0.3363, 0.7224]], "relaxed_in": "r²SCAN+rVV10", "starting_structure": "a calculated one from the Alexandria database"}, "values": {"refractive_index_at_long_wavelengths": 2.85, "electronic_permittivity": 8.13, "refractive_index_at_589_nm": 3.17, "refractive_index_at_589_nm_by_polarisation": {"nearly perpendicular to the ab plane": 3.08, "at 8° from a": 3.21, "along b": 3.22}, "birefringence_at_long_wavelengths": 0.051, "birefringence_at_589_nm": 0.133, "abbe_number": null, "onset_of_direct_absorption_at_1_per_μm_eV": 1.58, "onset_above_band_gap_eV": 0.17, "onset_of_direct_absorption_at_10_per_μm_eV": 2.83, "direct_absorption_at_589_nm_per_μm": 2.8, "efficiency_of_an_ideal_solar_cell_0.5_μm_thick_by_direct_absorption_percent": 25.6}, "ground_state": {"method": "r²SCAN+rVV10", "program": "dft", "energy_above_hull_meV_per_atom": 0, "magnetic_order": "antiferromagnetic"}, "notes_on_the_results": {"notes": ["Every transition is moved up by 0.73 eV, which makes the least direct gap 1.42 eV, as in HSE06. That is also its band gap, to within 0.02 eV.", "The transition across r²SCAN+rVV10's least direct gap is forbidden or nearly so: its Kane energy 2|p|²/m is under 0.01 eV. The first transition at that point whose mean Kane energy is 1 eV or more lies 1.98 eV higher.", "The polarisations' onsets lie close together: their spread, from where one reaches 1 per μm to where all do, is 0.06 eV.", "Up to 8 eV, the mean ε₂, smoothed by 0.1 eV, has a peak of 17 at 5.0 eV.", "Light of 589 nm lies above the direct gap, so the index there is the real part of a complex one, which we haven't tested and which can change fast with the wavelength. The mean index rises by 0.2753 from 656 to 486 nm, for an Abbe number of 7.9, which doesn't count, since the crystal absorbs at or near those wavelengths.", "Sunlight (AM1.5G) offers 32.6 mA/cm² above the band gap of 1.41 eV, of which a film 500 nm thick on a mirror, with no reflection at its front, absorbs 25.2. With only the radiative loss of a perfect absorber with that gap, a film's efficiency would be 25.6%. That is as uncertain as the absorption near the edge.", "The shift exceeds the gap that it corrects, so the strength of the absorption near the edge is uncertain. Where that absorption is strong, the index is uncertain too, even at long wavelengths. In a magnet one shift for all transitions is crude, and those within an ion's own shell, which colour many such crystals, are missing. With Tl and Pu, spin–orbit coupling could lower the edge by anything from almost nothing to about 1.2 eV, and no value from this spectrum is corrected for that. If p, d or f levels of Tl, Pu and Te form a band edge, spin–orbit coupling mixes them, which can brighten a weak or forbidden transition, though not one that parity forbids. r²SCAN+rVV10 misplaces the f levels of La and Pu, so the transitions from or to them are unreliable.", "The remaining notes are on the crystal's structure and ground state.", "The ground state's moments on plutonium are the spins alone, without the orbital moments that spin–orbit coupling brings. The real moments on plutonium, and their order, may be quite different, or they may vanish.", "The ground state's band edges weren't searched for again with spin–orbit coupling, so its gap with that may be too wide."]}, "run_times": {"this_property": ["HSE06 single point with band energies, 2 runs (24 atoms, 8 k-points, bands at 4 k-points, spin-polarised): 22 min to 2.6 h each on 32 vCPUs (Intel Xeon).", "PBEsol+U single point, 2 runs (24 atoms, 4 k-points, spin-polarised): 60 to 88 s each on 4 vCPUs (Intel Xeon).", "PBEsol+U search for the lowest filling of the orbitals (24 atoms, 4 k-points, spin-polarised, light settings): 17 min on 4 vCPUs (Intel Xeon).", "r²SCAN+rVV10 single point with independent-particle optics, 2 runs (24 atoms, 48 k-points, spin-polarised): 4.6 min (1 k-point for the optics, 113 empty bands) and 2.8 h (221 empty bands, k·p interpolation between the k-points) on 16 vCPUs (Intel Xeon).", "Together these used 142 vCPU-hours."]}}